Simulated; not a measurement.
{"formula": "RbAgPuTe3", "space_group": "Cmcm", "property": "band gap", "method": {"name": "HSE06, without phonons or spin–orbit coupling", "program": "dft", "known_error": "In our tests HSE06 left no gap in two magnets that are measured to have one of about 1 eV or more."}, "notes": ["The calculation keeps the crystal's symmetry, so it could miss a gap that needs orbitals or charges to order, or atoms to pair.", "The remaining notes are on the crystal's structure and ground state.", "A partly filled 5f shell has several states in r²SCAN, and a calculation can end in one that is up to 0.1 eV per atom above the lowest, with another gap and another ranking of the magnetic orders.", "The ground state's band edges weren't searched for again with spin–orbit coupling, so its gap with that may be too wide. The ground state's two gaps alone don't show whether spin–orbit coupling has inverted the bands.", "r²SCAN+rVV10 can choose the wrong magnetic order, or give one to a crystal that really has none."], "caution": "Some of these results are doubtful; see the notes after them.", "structure": {"cell": {"a": 4.5, "b": 15.669, "c": 11.501}, "sites": [["Rb", "4c", 0, 0.2481, 0.25], ["Ag", "4c", 0, 0.5386, 0.25], ["Pu", "4a", 0, 0, 0], ["Te", "4c", 0, 0.9312, 0.25], ["Te", "8f", 0, 0.37, 0.5449]], "relaxed_in": "r²SCAN+rVV10", "starting_structure": "a calculated one from the Open Quantum Materials Database"}, "values": {"band_gap_eV": 0.0}, "ground_state": {"method": "r²SCAN+rVV10", "program": "dft", "energy_above_hull_meV_per_atom": 10, "band_gap_eV": 0.14, "band_gap_with_spin_orbit_eV": 0.08, "magnetic_order": "antiferromagnetic"}, "notes_on_the_results": {"notes": ["HSE06 closes the semilocal gap, though in our runs on magnetic salts it nearly always widened so narrow a gap, so its electrons may have settled in another state.", "HSE06's state is the lower of two that were found with the d or f orbitals filled differently, by 5 meV per atom.", "The remaining notes are on the crystal's structure and ground state.", "The ground state's moments on plutonium are the spins alone, without the orbital moments that spin–orbit coupling brings. The real moments on plutonium, and their order, may be quite different, or they may vanish."]}, "run_times": {"this_property": ["HSE06 single point with band energies, 3 runs (24 atoms, 10 k-points, bands at 9 k-points, spin-polarised): 24 to 45 min each on 32 vCPUs (Intel Xeon), summing to 1.7 h.", "PBEsol+U single point, 3 runs (24 atoms, 4 k-points, spin-polarised): 48 s to 2.4 min each on 4 vCPUs (Intel Xeon), summing to 4.1 min.", "PBEsol+U search for the lowest filling of the orbitals (24 atoms, 4 k-points, spin-polarised, light settings): 4.8 min on 4 vCPUs (Intel Xeon).", "HSE06 single point with band energies, with its SCF unconverged, 2 runs (24 atoms, 10 k-points, bands at 9 k-points, spin-polarised): 6.8 to 11 min each on 32 vCPUs (Intel Xeon).", "Together these used 65 vCPU-hours."]}}